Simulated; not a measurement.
{"guest": "Cl", "face": "C54-TiSi₂(111)", "about": "Cl on the face and between the atoms under it. That bears on whether it gathers at the face of a growing film of TiSi2, or is buried in it. The face was cut from the crystal with a = 4.81, b = 8.27, c = 8.54 Å, with Si outermost.", "coverage": "1 Cl atom in the cell, or 1.5 on each nm²", "method": "Plane-wave PAW DFT in VASP 6.6.1, with its usual datasets at 450 eV. rev-vdW-DF2 made the structures, from the proposals of the learned potential PET-MAD. RPBE, BEEF-vdW and r²SCAN+rVV10 are single points on those, with all lengths scaled to each one's own lattice. The face is an ideal one, in a small cell with no other defect, and energies are electronic unless they say otherwise. The slab is Ti18Si36, 10.6 Å thick with its lowest 15 atoms held, in a cell of 0.68 nm² by 24.4 Å. Its k-mesh is 3×2 shifted for structures and 5×4 shifted for energies, which are extrapolated from a Gaussian smearing of 0.2 eV, and have a dipole correction. The slab's runs have no spin, and each state was tested for a magnet from one start in rev-vdW-DF2. As the clean slab relaxed, an atom moved by 1.07 Å from the ideal cut. Against rev-vdW-DF2's, lengths are +0.7% in RPBE, -0.1% in BEEF-vdW, -0.4% in r²SCAN+rVV10. A depth is measured from the surface that a ball of radius 4 Å traces as it rolls over the film's nuclei. An atom is on the face where that is negative, shallow down to 2.15 Å, and deep from there to 4.3 Å.", "search": "PET-MAD relaxed 224 starts of the atom, on the face and under it, and found 13 minima that leave the other atoms on their sites. DFT relaxed the lowest few of each zone, and also started in up to three shallow holes where PET-MAD has no minimum. A zone's state is the lowest that ended there. Any structure in which whole planes of the film had slid was set aside, even if lower, since these values are for the unfaulted film. PET-MAD then tried 96 bands between near minima, and 48 pushes of the atom. A top is the highest saddle that DFT converged on the lowest route that was found between two states, and was followed down on both sides. A route may begin at any site on the face whose depth is less than −0.8 Å, since moves along the face are taken to be easier. A lower state or route may exist, and a hop this near the face needn't have the bulk's barrier. Last, as a test, each buried state with a film atom over 0.6 Å off its clean site was shaken at random, by about 0.08 Å an atom, and relaxed again. One such shake can miss an unstable state.", "known_errors": ["Our check against measurements, mostly quoted ones, had only lone atoms in pure metals, with no halogen and only two on a lattice site. It added the interstitials' zero-point energies. For the deepest H's energy against the enthalpy of solution in the bulk, in 14 cases (H), rev-vdW-DF2 was off by a mean 0.11 eV (24% of their mean size), and by 21% in the changes between them, which met our mark. The first figure is 42% in RPBE, 52% in BEEF-vdW and 23% in r²SCAN+rVV10. For the face's state against the deepest, beside the enthalpy of segregation, in 15 cases (C, S, Si and H), rev-vdW-DF2 was off by a mean 0.29 eV (23% of their mean size), and by 56% in the changes between them, which missed our mark. The first figure is 25% in RPBE, 25% in BEEF-vdW and 30% in r²SCAN+rVV10. Those on a lattice site were off by 0.70 eV (50%) and 0.75 eV (79%), against measurements that we had marked beforehand as weak.", "For the barriers against measured ones, most of which are of diffusion in the bulk and were set beside the inner hop's, in 15 cases (C, H, N and O), rev-vdW-DF2 was off by a mean 0.24 eV (18% of their mean size), and by 34% in the changes between them, which missed our mark. The first figure is 17% in RPBE, 19% in BEEF-vdW and 19% in r²SCAN+rVV10.", "In random samples, the differences between a case's states and tops moved by a mean 0.01 eV (1% of their mean size) and at most 0.10 eV, in 174 cases, with two more k-points each way in rev-vdW-DF2. Lone atoms' formation energies then moved by a mean 0.01 eV (1% of their mean size) and at most 0.14 eV, in 171 cases. The Bader charges' grid wasn't tested.", "Our DFT code, a second code with its own datasets, differed on the energies between states and tops by a mean 0.02 eV (1% of their mean size) and at most 0.14 eV, in 122 cases, and in r²SCAN+rVV10 by a mean 0.02 eV (1% of their mean size) and at most 0.15 eV, in 122 cases. It didn't repeat the formation energies.", "On lattice sites, a larger slab moved those differences in rev-vdW-DF2 by a mean 0.11 eV (13% of their mean size) and at most 0.53 eV, in 18 cases, and the formation energies by a mean 0.09 eV (5% of their mean size) and at most 0.59 eV, in 20 cases.", "Between the atoms, a larger slab moved those differences in rev-vdW-DF2 by a mean 0.08 eV (4% of their mean size) and at most 0.37 eV, in 9 cases, and the formation energies by a mean 0.05 eV (4% of their mean size) and at most 0.20 eV, in 9 cases.", "With three times the starts, on the same potential, 1 of 119 states and 1 of 15 tops were new or over 0.05 eV lower."], "states": {"on the face": {"formation_energy_eV": {"from": "HCl less ½ H2, in the gas", "rev-vdW-DF2": -1.04, "RPBE": -0.62, "BEEF-vdW": -0.89, "r²SCAN+rVV10": -1.0, "range": "0.42 eV, 47% of their mean size", "signs": "agree"}, "in_rev-vdW-DF2": {"depth_Å": -2.25, "height_over_the_clean_face's_outermost_atoms_Å": 1.46, "nearest_neighbours_Å": {"Si": [2.27], "Ti": [2.69]}, "bader_charge_e": -0.7, "largest_move_of_a_film_atom_Å": 0.12, "strain_energy_of_the_film_without_its_guests_on_the_structures_mesh_eV": 0.09, "wavenumbers_cm-1": "93 112 224", "it_and_its_neighbours_Å": "Cl 0.00 0.00 1.46; Si -0.78 -0.83 -0.51; Ti 0.83 1.06 -0.88"}}, "shallow": "No minimum was found that leaves the other atoms on their sites. DFT's starts there ended 5 with one of the film's atoms moved by over 1.5 Å. The lowest structure at that depth, with one of the film's atoms moved by over 1.5 Å, lies +4.36 eV from the state on the face, in rev-vdW-DF2 on the structures' mesh.", "deep": {"formation_energy_eV": {"from": "HCl less ½ H2, in the gas", "rev-vdW-DF2": 3.77, "RPBE": 4.47, "BEEF-vdW": 4.35, "r²SCAN+rVV10": 4.18, "range": "0.70 eV, 17% of their mean size", "signs": "agree"}, "energy_over_that_on_the_face_eV": {"rev-vdW-DF2": 4.81, "RPBE": 5.09, "BEEF-vdW": 5.24, "r²SCAN+rVV10": 5.18, "range": "0.43 eV, 8% of their mean size", "signs": "agree"}, "in_rev-vdW-DF2": {"depth_Å": 2.26, "height_over_the_clean_face's_outermost_atoms_Å": -2.96, "nearest_neighbours_Å": {"Si": [2.32, 2.36, 2.69, 2.7, 2.81], "Ti": [2.39, 2.46]}, "bader_charge_e": -0.96, "largest_move_of_a_film_atom_Å": 1.19, "strain_energy_of_the_film_without_its_guests_on_the_structures_mesh_eV": 3.03, "wavenumbers_cm-1": "211 241 313", "it_and_its_neighbours_Å": "Cl 0.00 0.00 -2.96; Si 0.60 1.01 -4.96; Si -0.24 -2.31 -3.37; Ti -0.07 0.22 -0.58; Ti -1.79 0.00 -4.65; Si 2.44 -1.12 -3.04; Si 1.43 2.14 -2.15; Si -2.53 -1.03 -2.31"}}}, "barriers": {"rates": "By transition-state theory for one atom, at kT/h over the highest in free energy of the top and the two states, with no tunnelling or count of equivalent paths. Only that atom vibrates, harmonically and as in rev-vdW-DF2, with modes under 50 cm⁻¹ raised to that. At a top it has the two modes across its own motion.", "°C": [200, 300, 400], "from the face to the deep state": {"route": "PET-MAD's route has 6 saddles, of which DFT tried the highest 4. DFT tried the tops of 2 routes.", "inward": {"barrier_eV": {"rev-vdW-DF2": 4.88, "RPBE": 5.15, "BEEF-vdW": 5.29, "r²SCAN+rVV10": 5.28, "range": "0.41 eV, 8% of their mean size"}, "rev-vdW-DF2_zero_point_change_to_the_top_eV": 0.0, "rev-vdW-DF2_prefactor_at_300_°C_per_s": "1.4e+12", "log10_rate_constant_per_s": {"rev-vdW-DF2": [-39.9, -30.8, -24.4], "RPBE": [-42.7, -33.2, -26.4], "BEEF-vdW": [-44.2, -34.4, -27.5], "r²SCAN+rVV10": [-44.1, -34.3, -27.4], "range": [4.3, 3.6, 3.1]}}, "outward": {"no_single_barrier_or_rate": "In rev-vdW-DF2 on the structures' mesh, the route passes a minimum 0.43 eV under this state, at a depth of 1.7 Å, from which it has to climb 0.51 eV. That minimum would hold the atom, and the top's height wouldn't give the time that this way takes.", "top_over_this_state_eV": {"rev-vdW-DF2": 0.07, "RPBE": 0.07, "BEEF-vdW": 0.05, "r²SCAN+rVV10": 0.09, "range": "0.04 eV, of values near zero"}}, "top_in_rev-vdW-DF2": {"depth_Å": 2.18, "height_over_the_clean_face's_outermost_atoms_Å": -2.71, "nearest_neighbours_Å": {"Ti": [2.43, 2.82], "Si": [2.44, 2.44, 2.51, 2.58, 2.94]}, "bader_charge_e": -0.88, "largest_move_of_a_film_atom_Å": 1.43, "strain_energy_of_the_film_without_its_guests_on_the_structures_mesh_eV": 3.35, "wavenumbers_cm-1": "189 270", "it_and_its_neighbours_Å": "Cl 0.00 0.00 -2.71; Ti -0.43 0.05 -0.32; Si 0.32 0.98 -4.93; Si -0.61 -2.27 -3.37; Si 2.20 -1.14 -3.13; Si 1.12 2.27 -2.23; Ti -2.05 -0.06 -4.64; Si -2.72 -1.04 -2.29"}, "minima_on_its_two_sides_in_rev-vdW-DF2": {"outer": {"is": "with one of the film's atoms moved by over 1.5 Å", "depth_Å": 1.69, "eV_against_the_top_on_the_structures_mesh": -0.51}, "inner": {"is": "deep", "depth_Å": 2.26, "eV_against_the_top_on_the_structures_mesh": -0.08}}}}, "doubts": ["Some of these results are doubtful; see the notes after them."], "notes_on_the_results": {"doubts": ["The deep state isn't the lowest that was found. A structure with one of the film's atoms moved by over 1.5 Å lies 1.74 eV lower, in rev-vdW-DF2 on the structures' mesh, and such structures weren't sought for themselves."]}, "run_times": ["rev-vdW-DF2 single points on a crystal at several volumes in VASP (6 atoms): 784 s on 16 vCPUs (AMD EPYC).", "RPBE single points on a crystal at several volumes in VASP (6 atoms): 281 s on 16 vCPUs (AMD EPYC).", "BEEF-vdW single points on a crystal at several volumes in VASP (6 atoms): 917 s on 16 vCPUs (AMD EPYC).", "r²SCAN+rVV10 single points on a crystal at several volumes in VASP (6 atoms): 1,004 s on 16 vCPUs (AMD EPYC).", "a search with the learned potential PET-MAD, 6 runs (54 to 55 atoms): 19 to 6,718 s each on 16 vCPUs (AMD EPYC).", "rev-vdW-DF2 relaxation of a slab in VASP, with the learned potential PET-MAD choosing the steps, 13 runs (54 to 55 atoms): 292 to 3,888 s each on 16 vCPUs (AMD EPYC, Intel Xeon).", "rev-vdW-DF2 single point on a slab in VASP, with Bader's charges by critic2, 5 runs (54 to 55 atoms): 613 to 876 s each on 16 vCPUs (AMD EPYC).", "RPBE, BEEF-vdW and r²SCAN+rVV10 single points on a slab in VASP, 4 runs (54 to 55 atoms): 1,650 to 4,223 s each on 16 vCPUs (AMD EPYC).", "rev-vdW-DF2 test for spin in VASP (54 atoms): 1,102 s on 16 vCPUs (AMD EPYC).", "rev-vdW-DF2 test for spin, force constants of a guest, and single point without it in VASP, 3 runs (55 atoms): 1,225 to 1,748 s each on 16 vCPUs (AMD EPYC, Intel Xeon).", "rev-vdW-DF2 search for a saddle in VASP, with the learned potential PET-MAD choosing the steps, 5 runs (55 atoms): 655 to 1,978 s each on 16 vCPUs (AMD EPYC, Intel Xeon).", "rev-vdW-DF2 relaxations from a saddle's two sides in VASP, with the learned potential PET-MAD choosing the steps (55 atoms): 713 s on 16 vCPUs (AMD EPYC).", "rev-vdW-DF2 relaxation of a molecule, and its single points in four functionals, in VASP, 2 runs (2 atoms): 132 to 182 s each on 16 vCPUs (AMD EPYC)."]}